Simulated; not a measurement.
{"formula": "Pd5Au5Al2", "space_group": "C2/m", "property": "optical response and colour of a metal", "method": {"name": "r²SCAN", "program": "dft", "known_error": "In our tests on 21 metals, its reflectance near 633 nm missed the measured one by 4 percentage points in the median, but by 19 to 28 in copper, TiN and AuAl₂, and in an earlier test by 38 in VN."}, "notes": ["The spectrum is that of independent particles, without local fields or spin–orbit coupling. The free electrons' damping isn't calculated, but taken as 0.1 eV. The transitions between bands are smeared by 0.1 eV, and their lifetimes, which would smooth peaks and dips, are left out.", "A reflectance is a flat surface's at normal incidence, and the colour is that of its mirror reflection in daylight. They and ε are means over polarisations. The film is free-standing and has that mean ε, and the sunlight is AM1.5G. The sphere is far smaller than the wavelength, and a value for a range is a mean over photon energy.", "r²SCAN puts the filled d bands of Au too high, so any transitions from them begin too low, in a true metal by some tenths of an eV.", "The lowest plasmon is taken as the first energy at which ε₁ rises through zero with an ε₂ under 2, or under 5 if that zero is sharp."], "structure": {"cell": {"a": 12.287, "b": 4.067, "c": 8.572, "beta": 118.02}, "sites": [["Pd", "2a", 0, 0, 0], ["Pd", "4i", 0.0813, 0, 0.741], ["Pd", "4i", 0.2514, 0, 0.2802], ["Au", "2d", 0, 0.5, 0.5], ["Au", "4i", 0.3326, 0, 0.0028], ["Au", "4i", 0.4083, 0, 0.739], ["Al", "4i", 0.1563, 0, 0.5017]], "relaxed_in": "r²SCAN", "starting_structure": "a calculated one from the Alexandria database"}, "values": {"unscreened_plasma_energy_of_free_electrons_eV": 5.56, "least_unscreened_plasma_energy_over_polarisations_eV": 5.07, "polarisation_of_plasmon_and_onset": "in the direction in which the crystal conducts best", "lowest_plasmon_eV": null, "interband_onset_eV": null, "reflectance_percent": {"450 nm": 51, "550 nm": 58, "633 nm": 62, "650 nm": 63}, "permittivity_at_633_nm": {"ε1": -8.1, "ε2": 14}, "interband_ε2": {"0.5 eV": 85, "0.75 eV": 36, "1 eV": 28, "1.25 eV": 21, "1.5 eV": 17, "2 eV": 13, "3 eV": 9.2, "5 eV": 5.5}, "plasmonic_quality_−ε1/ε2_at_633_nm": 0.58, "colour_CIELAB": {"L*": 81, "a*": 1, "b*": 6, "C*": 7}, "sunlight_absorbed_by_an_opaque_piece_percent": 32, "daylight_through_a_10_nm_film_percent": 32, "width_of_hyperbolic_range_eV": 0.0, "absorption_of_a_small_sphere_in_water_um2_per_um3": {"400 to 700 nm": 23, "700 to 1350 nm": 4.7}, "mean_interband_ε2_from_800_to_2500_nm": 31}, "ground_state": {"method": "r²SCAN", "program": "dft", "energy_above_hull_meV_per_atom": 70, "magnetic_order": "none"}, "notes_on_the_results": {"notes": ["The free electrons' plasma energy is 5.56 eV (5.9 at 3° from c, 5.7 along b and 5.1 nearly perpendicular to the bc plane). The plasmon is given for light polarised in the direction in which the crystal conducts best. That polarisation's ε₁ first rises through zero at 5.54 eV, but with an ε₂ of 4.9 that is too damped to count as a plasmon. With such a loss a zero counts only if its width is under a fifth of its energy, and this one's width is more than that energy. That polarisation has no plasmon up to 24 eV.", "For light polarised in the direction in which the crystal conducts best, the ε₂ of the transitions between bands is already over 1 at 0.3 eV, the lowest energy that is looked at, so no onset is given.", "At 633 nm, depending on the polarisation, the reflectance runs from 61 to 64%, a contrast of 3 points.", "The absorption of a small sphere of it in water has no strong, clear peak between 0.5 and 5 eV, but rises to 74 μm² per μm³ by 5 eV. The sphere's plasmon needs ε₁ near −3.5 and a small ε₂.", "From 6.86 eV to 8 eV, the highest that is looked at, ε₁ is negative for one polarisation and positive for another, and that is the widest of several such stretches. But to count as hyperbolic it has to be larger in size than ε₂ in both, and no such range is 0.05 eV wide. Within that stretch it comes nearest at 7.08 eV, where ε is −0.11 + 4.2i at 43° from c and 0.15 + 4.8i at 15° from a."]}, "run_times": {"this_property": ["r²SCAN single point with independent-particle optics (12 atoms, 375 k-points, 180 bands, k·p interpolation between the k-points): 2.3 min on 16 vCPUs (Intel Xeon)."]}}